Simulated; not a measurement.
{"formula": "MgS", "space_group": "Fm-3m", "property": "the optical frequencies, with the atoms that move in each", "method": {"name": "lattice dynamics at Γ, starting from the crystal as relaxed in LAK", "program": "VASP 6.6.1", "run_in": "LAK", "as_run": ["VASP calculated the vibrations at Γ from displacements in LAK, for the relaxed crystal."], "in_general": "The harmonic frequencies at the zone centre of the primitive cell are calculated in the ground state's own method and magnetic order, for a metal or an insulator. They leave out the longitudinal shift, anharmonicity and the rest of the zone, so they can't show that a crystal is stable. Against 15 or more crystals' measurements, r²SCAN's and HSE06's highest frequency was typically 2 or 3% off, more if soft. Our DFT code gives the force constants, or VASP the forces on displaced atoms, from which our own scripts take them. The scripts impose the crystal's symmetry and the acoustic sum rule, and find the modes."}, "notes": ["VASP calculated the vibrations at Γ from displacements in LAK, for the relaxed crystal."], "structure": {"cell": {"a": 5.208}, "sites": [["Mg", "4a", 0, 0, 0], ["S", "4b", 0.5, 0.5, 0.5]], "relaxed_in": "LAK", "starting_structure": "a measured one from the Crystallography Open Database"}, "values": {"lowest_optical_vibration_at_Γ_in_cm⁻¹": 222, "highest_vibration_at_Γ_without_the_longitudinal_shift_in_cm⁻¹": 222}, "notes_on_the_results": {"notes": ["Optical vibrations at Γ in cm⁻¹: 222 (×3). Its kinetic energy is 57% Mg and 43% S. In a polar crystal these are the transverse frequencies.", "Each element's frequency in cm⁻¹, if one of its atoms moved in every primitive cell, all in step, with the other atoms held, as a root mean square over sites and directions: Mg 168 and S 146. That leaves out the forces between an atom and its own copies, the nearest 3.7 Å away, so an atom that moved alone could be far faster. The root mean square of all the frequencies at Γ, with the three acoustic ones as zero, is 157 cm⁻¹."]}, "run_times": {"this_calculation": ["VASP, LAK forces in one displaced cell for Γ phonons, 2 runs (2 atoms, 6×6×6 k-mesh): 18 to 19 s each on 16 vCPUs."]}}